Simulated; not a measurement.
{"formula": "LaIrPO", "space_group": "P4/nmm", "property": "Bader charges", "method": {"name": "r²SCAN, with Bader's analysis of the density", "program": "our DFT code", "known_error": "In our tests on over 100 crystals, our DFT code's and VASP's mean charges of an element differed by 0.01 e in the median, and by about 0.3 e at most, in perchlorates, where our DFT code's match a calculation with all the electrons."}, "notes": ["A Bader charge is not an oxidation state: in a salt it's usually smaller, and in an alloy it also counts how the atoms share the space.", "Our own script averages the atoms' charges, and gives any maximum of the density on a bond between two like atoms of a non-metal or metalloid to those atoms.", "Electrons between the atoms, as in an electride, count as an atom's unless the density has a maximum there.", "The values leave out spin–orbit coupling."], "structure": {"origin_choice": 2, "cell": {"a": 3.999, "c": 8.685}, "sites": [["La", "2c", 0.25, 0.25, 0.3554], ["Ir", "2a", 0.75, 0.25, 0], ["P", "2c", 0.25, 0.25, 0.8534], ["O", "2b", 0.75, 0.25, 0.5]], "relaxed_in": "r²SCAN", "starting_structure": "a calculated one from the Alexandria database"}, "values": {"mean_charges_e": {"La": 2.0, "Ir": -0.39, "P": -0.27, "O": -1.34}, "mean_basin_volumes_Å3": {"La": 19.1, "Ir": 18.9, "P": 18.4, "O": 13.1}}, "ground_state": {"method": "r²SCAN", "program": "our DFT code", "energy_above_hull_meV_per_atom": 0, "magnetic_order": "none"}, "run_times": {"this_property": ["Our DFT code, r²SCAN single point with Bader charges (8 atoms, 576 k-points): 24 s on 4 vCPUs (AMD EPYC)."]}}